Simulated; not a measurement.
{"formula": "Li2MnI5", "space_group": "Cm", "property": "magnetic ground state among collinear orders", "method": {"name": "r²SCAN+U+rVV10 (U = 1.7 eV on Mn)", "program": "dft", "known_error": "On oxides and halides with a U in our tests, it told rightly whether a magnet has a net moment or is an antiferromagnet in 158 of 184, missed measured ordered moments by 0.3 μB on average, and gave an order to 10 of 11 that really have none. Its competing phases and elements may have used any of our builds. Put on one zero, their energies agreed within 0.13 meV per atom in nine of ten, but about one magnetic run in fifty ended in another state."}, "notes": ["The moments are spins alone, and a site's is that within a sphere whose radius is about 0.4 of its atom's shortest bond.", "A label such as I2 counts that element's sites, in the structure's order.", "The values with spin–orbit coupling rest on a further run, with no atom moved and the spins started along c. All the others leave it out.", "In our tests on five chlorides and bromides, the gap in r²SCAN with a U was up to 1.5 eV too narrow.", "With spin–orbit coupling a gap in r²SCAN+U+rVV10 is usually too narrow, so it needn't be nearer the real one than the gap without."], "caution": "Some of these results are doubtful; see the notes after them.", "structure": {"cell": {"a": 11.365, "b": 9.051, "c": 6.687, "beta": 127.42}, "sites": [["Li", "4b", 0, 0.2087, 0], ["Mn", "2a", 0.1983, 0, 0.8025], ["I", "2a", 0.1909, 0, 0.374], ["I", "2a", 0.4976, 0, 0.1609], ["I", "2a", 0.906, 0, 0.5978], ["I", "4b", 0.2027, 0.2956, 0.8733]], "relaxed_in": "r²SCAN+U+rVV10 (U = 1.7 eV on Mn)", "starting_structure": "a calculated one from the Alexandria database"}, "values": {"magnetic_order": "antiferromagnetic", "kind_of_order_is_decided_in_this_method": false, "net_moment_μB_per_formula_unit": 0.0, "site_moments_μB": {"Mn": [4.24, -4.24], "I2": [0.08, -0.08], "I3": [0.08, -0.08], "I4": [0.07, -0.07]}, "with_spin_orbit": {"sizes_of_spin_moments_μB": {"Mn": 4.26}}, "without_it_on_the_same_k_points": {"sizes_of_spin_moments_μB": {"Mn": 4.24}}, "list_of_orders": [{"order": "parallel spins", "energy_meV_per_magnetic_atom": 0}, {"order": "spins opposed in none of the Mn–Mn pairs at 6.70 Å and all at 7.15 Å", "energy_meV_per_magnetic_atom": 1.4}, {"order": "the ground state's order (spins opposed in all of the Mn–Mn pairs at 6.70 Å and half at 7.15 Å)", "energy_meV_per_magnetic_atom": 1.7}, {"order": "spins opposed in all of the Mn–Mn pairs at 6.70 Å and all at 7.15 Å", "energy_meV_per_magnetic_atom": 3.3}]}, "ground_state": {"method": "r²SCAN+U+rVV10", "program": "dft", "energy_above_hull_meV_per_atom": 100}, "notes_on_the_results": {"notes": ["By their coarse meshes of k-points, the list's energies can be several meV off.", "The magnetic order is undecided, since the lowest states are too close to rank with confidence. One of them has a net moment of 4.0 μB per formula unit, and the values are for another. Spins are opposed in all of the Mn–Mn pairs at 6.69 Å and in half at 7.16 Å. The spins form alternating (1 1 −1) layers, 5.4 Å apart. With its spins parallel, the net moment is 4.01 μB per formula unit, which counts the spin outside the spheres too.", "This is the lowest state found from six collinear starts. The list's distances and energies, per Mn, are from rougher runs with fewer k-points, on the structure relaxed from parallel spins. With the two compared states relaxed and with the full k-points, this state lies 0.8 meV per Mn below parallel spins. The list leaves out further states, from +3.8 up.", "The electrons with a U may settle in several states, and this is the lowest that a search found in this cell."]}}